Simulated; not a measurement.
{"formula": "NH4LiBeF4", "space_group": "Pna2_1", "property": "Bader charges", "method": {"name": "r²SCAN, with Bader's analysis of the density", "program": "our DFT code", "known_error": "In our tests on over 100 crystals, our DFT code's and VASP's mean charges of an element differed by 0.01 e in the median, and by about 0.3 e at most, in perchlorates, where our DFT code's match a calculation with all the electrons."}, "notes": ["A Bader charge is not an oxidation state: in a salt it's usually smaller, and in an alloy it also counts how the atoms share the space.", "Our own script averages the atoms' charges, and gives any maximum of the density on a bond between two like atoms of a non-metal or metalloid to those atoms.", "The remaining notes are on the crystal's structure and ground state.", "The gap in r²SCAN is typically 20 to 30% too narrow, by our tests."], "values": {"mean_charges_e": {"Li": 0.91, "Be": 1.78, "N": -1.17, "H": 0.51, "F": -0.89}, "mean_basin_volumes_Å3": {"Li": 2.9, "Be": 1.3, "N": 15.3, "H": 2.5, "F": 16.1}}, "structure": {"cell": {"a": 8.693, "b": 8.954, "c": 5.108}, "sites": [["Li", "4a", 0.1906, 0.0856, 0], ["Be", "4a", 0.201, 0.9148, 0.5002], ["N", "4a", 0.0029, 0.7338, 0.0108], ["H", "4a", 0.002, 0.2321, 0.3202], ["H", "4a", 0.0103, 0.8254, 0.1298], ["H", "4a", 0.0953, 0.3245, 0.559], ["H", "4a", 0.0988, 0.6681, 0.0414], ["F", "4a", 0.0218, 0.909, 0.4978], ["F", "4a", 0.2395, 0.2698, 0.1224], ["F", "4a", 0.2421, 0.4322, 0.7123], ["F", "4a", 0.2454, 0.5529, 0.1609]], "relaxed_in": "r²SCAN", "starting_structure": "a calculated one from the Materials Cloud three-dimensional crystals database, as copied in the data set Massive Atomic Diversity"}, "ground_state": {"method": "r²SCAN", "program": "our DFT code", "energy_above_hull_meV_per_atom": 0, "magnetic_order": "none"}, "notes_on_the_results": {"notes": ["The basins leave out 5% of the cell, where the density is under 0.001 electrons per bohr³."]}, "run_times": {"this_property": ["Our DFT code, r²SCAN single point with Bader charges (44 atoms, 90 k-points): 16 s on 16 vCPUs (AMD EPYC)."]}}